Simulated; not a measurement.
{"formula": "NaLiPbF6", "space_group": "P-31c", "property": "refractive index and optical absorption", "method": {"name": "r²SCAN by independent particles, moved to HSE06's gap, without excitons, local fields, phonons or spin–orbit coupling", "program": "dft", "known_error": "In our tests on 54 crystals with direct gaps over 1.2 eV, it missed the refractive index measured below the gap by 3% on average, while Abbe numbers were about a quarter too high, and absorption near the edge was often only half the measured."}, "notes": ["If p, d or f levels of Pb form a band edge, spin–orbit coupling mixes them, which can brighten a weak or forbidden transition, though not one that parity forbids.", "The onsets rest on HSE06's gap, which is too narrow in such halides, and leave out excitons, which lower a real edge and so take back part of that error. In our tests on five, that gap lay from 1.5 eV under the measured edge of absorption to 0.3 above it.", "The remaining notes are on the crystal's structure and ground state.", "The gap of a halide in r²SCAN is typically 25 to 35% too narrow, by our tests."], "structure": {"cell": {"a": 5.356, "c": 9.72}, "sites": [["Na", "2b", 0, 0, 0], ["Li", "2c", "1/3", "2/3", 0.25], ["Pb", "2d", "2/3", "1/3", 0.25], ["F", "12i", 0.0068, 0.3579, 0.1363]], "relaxed_in": "r²SCAN", "starting_structure": "a calculated one from the Alexandria database"}, "values": {"refractive_index_at_long_wavelengths": 1.5, "electronic_permittivity": 2.24, "refractive_index_at_589_nm": 1.51, "refractive_index_at_589_nm_by_polarisation": {"across c": 1.52, "along c": 1.48}, "birefringence_at_long_wavelengths": 0.038, "birefringence_at_589_nm": 0.041, "abbe_number": 45, "onset_of_direct_absorption_at_1_per_μm_eV": 5.64, "onset_above_band_gap_eV": 0.04, "onset_of_direct_absorption_at_10_per_μm_eV": 6.06, "direct_absorption_at_589_nm_per_μm": 0, "efficiency_of_an_ideal_solar_cell_0.5_μm_thick_by_direct_absorption_percent": 0.0}, "ground_state": {"method": "r²SCAN", "program": "dft", "energy_above_hull_meV_per_atom": 22, "magnetic_order": "none"}, "notes_on_the_results": {"notes": ["Every transition is moved up by 1.32 eV, which makes the least direct gap 5.63 eV, as in HSE06. The band gap in HSE06 is 5.60 eV, and without phonons nothing is absorbed between the two.", "The transition across r²SCAN's least direct gap, at Γ, is weak: its Kane energy 2|p|²/m is 0.81 eV, as a mean over polarisations (0.11 across c and 2.2 along c). That is summed over the 3 transitions within about 0.03 eV of the lowest. The first transition at that point whose mean Kane energy is 1 eV or more lies 0.47 eV higher.", "The polarisations' onsets lie close together: their spread, from where one reaches 1 per μm to where all do, is 0.05 eV.", "Up to 13 eV, the mean ε₂, smoothed by 0.1 eV, has peaks of 1.5 at 6.6 eV, 1.7 at 7.1 eV, 5.0 at 8.6 eV and 2.1 at 11.9 eV."]}, "run_times": {"this_property": ["HSE06 single point with band energies (18 atoms, 32 k-points, bands at 1 k-point): 20 s on 16 vCPUs (Intel Xeon).", "r²SCAN single point with independent-particle optics (18 atoms, 75 k-points, 121 bands, k·p interpolation between the k-points): 42 s on 4 vCPUs (Intel Xeon).", "r²SCAN single point with independent-particle optics (18 atoms, 75 k-points, 1 k-point for the optics, 31 empty bands): 20 s on 4 vCPUs (Intel Xeon).", "Together these used 9.5 vCPU-minutes."]}}